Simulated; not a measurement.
{"formula": "Ba2LaAu6", "space_group": "P6/mmm", "property": "optical response and colour of a metal", "method": {"name": "r²SCAN", "program": "dft", "known_error": "In our tests on 21 metals, its reflectance near 633 nm missed the measured one by 4 percentage points in the median, but by 19 to 28 in copper, TiN and AuAl₂, and in an earlier test by 38 in VN."}, "notes": ["The spectrum is that of independent particles, without local fields or spin–orbit coupling. The free electrons' damping isn't calculated, but taken as 0.1 eV. The transitions between bands are smeared by 0.1 eV, and their lifetimes, which would smooth peaks and dips, are left out.", "A reflectance is a flat surface's at normal incidence, and the colour is that of its mirror reflection in daylight. They and ε are means over polarisations. The film is free-standing and has that mean ε, and the sunlight is AM1.5G. The sphere is far smaller than the wavelength, and a value for a range is a mean over photon energy. The dip is the lowest clear local minimum from 390 to 750 nm, and its place is only rough.", "r²SCAN puts the filled d bands of Au too high, so any transitions from them begin too low, in a true metal by some tenths of an eV. r²SCAN misplaces the f levels of La, so the transitions from or to them are unreliable.", "The lowest plasmon is taken as the first energy at which ε₁ rises through zero with an ε₂ under 2, or under 5 if that zero is sharp. The strongest peak of energy loss can lie far higher. Over 8 eV ε₁ often grazes zero, so the plasmon can be many eV wide, and another zero could have counted. Its energy hasn't been tested against measurement."], "structure": {"cell": {"a": 8.366, "c": 3.963}, "sites": [["Ba", "2c", "1/3", "2/3", 0], ["La", "1a", 0, 0, 0], ["Au", "6k", 0.3298, 0, 0.5]], "relaxed_in": "r²SCAN", "starting_structure": "a guess, made by putting other elements into a known structure and scaling its cell"}, "values": {"unscreened_plasma_energy_of_free_electrons_eV": 4.09, "least_unscreened_plasma_energy_over_polarisations_eV": 2.8, "polarisation_of_plasmon_and_onset": "across c", "lowest_plasmon_eV": 9.68, "interband_onset_eV": null, "reflectance_percent": {"450 nm": 33, "550 nm": 43, "633 nm": 49, "650 nm": 51}, "permittivity_at_633_nm": {"ε1": -3.0, "ε2": 10}, "dip_in_reflectance": {"wavelength_nm": 410, "reflectance_percent": 27}, "interband_ε2": {"0.5 eV": 27, "0.75 eV": 22, "1 eV": 17, "1.25 eV": 17, "1.5 eV": 15, "2 eV": 9.8, "3 eV": 5.6, "5 eV": 6.2}, "plasmonic_quality_−ε1/ε2_at_633_nm": 0.28, "colour_CIELAB": {"L*": 72, "a*": -3, "b*": 12, "C*": 12}, "sunlight_absorbed_by_an_opaque_piece_percent": 48, "daylight_through_a_10_nm_film_percent": 42, "width_of_hyperbolic_range_eV": 0.0, "absorption_of_a_small_sphere_in_water_um2_per_um3": {"400 to 700 nm": 25, "700 to 1350 nm": 9.3}, "mean_interband_ε2_from_800_to_2500_nm": 19}, "ground_state": {"method": "r²SCAN", "program": "dft", "energy_above_hull_meV_per_atom": 42, "magnetic_order": "none"}, "notes_on_the_results": {"notes": ["The free electrons' plasma energy is 4.09 eV (4.6 across c and 2.8 along c). The plasmon is given for light polarised across c, where the crystal conducts best. That polarisation's ε₁ first rises through zero at 2.84 eV, but with an ε₂ of 5.6 that is too damped to count as a plasmon. The lowest zero that is sharp, or has little loss, is the plasmon at 9.68 eV.", "Up to 8 eV, the mean ε₂ of the transitions between bands has a local peak of 8.4 at 3.4 eV. For light polarised across c, the ε₂ of the transitions between bands is already over 1 at 0.3 eV, the lowest energy that is looked at, so no onset is given. A clear window, in which it stays under 1 just above the plasmon, is looked for only where the plasmon lies under 5 eV.", "At 633 nm, by axis, ε is −5.3 + 11i across c and 1.8 + 8.6i along c. Depending on the polarisation, it reflects 56% across c and 36% along c, a contrast of 20 points.", "Between 0.5 and 5 eV, a small sphere of it in water absorbs with its most prominent peak at 2.68 eV, where its cross-section for each volume is 37 μm² per μm³ and ε is −1.8 + 6.2i for the polarisation that absorbs most. By 5 eV that cross-section has risen further, to 76. The sphere's plasmon needs ε₁ near −3.5 and a small ε₂.", "From 1.46 eV to 2.83 eV, ε₁ is negative for one polarisation and positive for another, and that is the widest of several such stretches. But to count as hyperbolic it has to be larger in size than ε₂ in both, and no such range is 0.05 eV wide. Within that stretch it comes nearest at 1.76 eV, where ε is −7.0 + 15i across c and 3.8 + 8.3i along c."]}, "run_times": {"this_property": ["r²SCAN single point with independent-particle optics (9 atoms, 297 k-points, 164 bands, k·p interpolation between the k-points): 2.9 min on 4 vCPUs (Intel Xeon)."]}}